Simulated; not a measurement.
{"formula": "TlCoCrCl6", "space_group": "C2", "property": "refractive index and optical absorption", "method": {"name": "r²SCAN+U+rVV10 by independent particles, moved to HSE06's gap, without excitons, local fields, phonons or spin–orbit coupling", "program": "dft", "known_error": "We have no test on magnets, and in our tests on 54 other crystals with direct gaps over 1.2 eV, it missed the refractive index measured below the gap by 3% on average."}, "notes": ["In a magnet one shift for all transitions is crude, and those within an ion's own shell, which colour many such crystals, are missing. If p, d or f levels of Tl form a band edge, spin–orbit coupling mixes them, which can brighten a weak or forbidden transition, though not one that parity forbids.", "The onsets share the error of HSE06's gap. In our tests on 44 magnetic insulators of 3d metals, HSE06 missed the measured gap, mostly an edge of absorption, by 0.7 eV on average, and was usually too wide.", "Coordinates of k are in the reciprocal axes of the conventional cell.", "The remaining notes are on the crystal's structure and ground state.", "The crystal's structure is within 0.1 Å of space group P312.", "In our tests on five chlorides and bromides, the gap in r²SCAN with a U was up to 1.5 eV too narrow.", "r²SCAN+U+rVV10 can choose the wrong magnetic order, or give one to a crystal that really has none.", "With a U, an order of the d orbitals can distort a crystal far more than it really does."], "caution": "The crystal's structure or ground state is in some doubt; see the notes after the results.", "values": {"refractive_index_at_long_wavelengths": 1.92, "electronic_permittivity": 3.68, "refractive_index_at_589_nm": 1.98, "refractive_index_at_589_nm_by_polarisation": {"at 4° from a": 1.97, "along b": 1.98, "nearly perpendicular to the ab plane": 1.99}, "birefringence_at_long_wavelengths": 0.016, "birefringence_at_589_nm": 0.019, "abbe_number": 18, "onset_of_direct_absorption_at_1_per_μm_eV": 3.48, "onset_above_band_gap_eV": 0.43, "onset_of_direct_absorption_at_10_per_μm_eV": 4.37, "direct_absorption_at_589_nm_per_μm": 0, "efficiency_of_an_ideal_solar_cell_0.5_μm_thick_by_direct_absorption_percent": 1.2}, "structure": {"cell": {"a": 6.193, "b": 10.779, "c": 7.047, "beta": 90.08}, "sites": [["Tl", "2a", 0, 0, 0], ["Co", "2b", 0, 0.3332, 0.5], ["Cr", "2b", 0, 0.6662, 0.5], ["Cl", "4c", 0.1296, 0.5049, 0.6948], ["Cl", "4c", 0.1745, 0.8144, 0.6935], ["Cl", "4c", 0.1891, 0.1799, 0.6919]], "relaxed_in": "r²SCAN+U+rVV10 (U = 2.3 eV on Co and 1 eV on Cr)", "starting_structure": "a calculated one from the Alexandria database"}, "ground_state": {"method": "r²SCAN+U+rVV10", "program": "dft", "energy_above_hull_meV_per_atom": 41, "magnetic_order": "ferrimagnetic"}, "notes_on_the_results": {"notes": ["Every transition is moved up by 0.91 eV, which makes the least direct gap 3.48 eV, as in HSE06. The band gap in HSE06 is 3.05 eV, and without a phonon or the flip of a spin nothing is absorbed between the two.", "The transition across r²SCAN+U+rVV10's least direct gap, at a point near k = (0.2, 0.63, −0.17), is weak: its Kane energy 2|p|²/m is 0.26 eV, as a mean over polarisations. The first transition at that point whose mean Kane energy is 1 eV or more lies 2.82 eV higher.", "The polarisations' onsets lie close together: their spread, from where one reaches 1 per μm to where all do, is 0.02 eV.", "Up to 10 eV, the mean ε₂, smoothed by 0.1 eV, has peaks of 2.2 at 5.1 eV and 4.1 at 6.8 eV.", "Sunlight (AM1.5G) offers 1.6 mA/cm² above the band gap of 3.05 eV, of which a film 500 nm thick on a mirror, with no reflection at its front, absorbs 0.5 by direct transitions. With only the radiative loss of a perfect absorber with that gap, a film's efficiency would be 1.2%.", "The remaining notes are on the crystal's structure and ground state.", "The crystal's relaxation began in space group P312 with 9 atoms in the primitive cell, and didn't keep that symmetry."]}, "run_times": {"this_property": ["HSE06 single point with band energies (9 atoms, 36 k-points, bands at 9 k-points, spin-polarised): 2.0 min on 16 vCPUs (Intel Xeon).", "r²SCAN+U+rVV10 single point with independent-particle optics (9 atoms, 160 k-points, 80-point k-mesh for the optics, 96 bands, k·p interpolation between the k-points, spin-polarised): 60 s on 16 vCPUs (Intel Xeon).", "r²SCAN+U+rVV10 single point with independent-particle optics (9 atoms, 160 k-points, 1 k-point for the optics, 29 empty bands, spin-polarised): 88 s on 16 vCPUs (Intel Xeon).", "Together these used 72 vCPU-minutes."]}}